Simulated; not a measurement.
{"formula": "Ca2Pt4Ga3Si", "space_group": "P-4m2", "property": "optical response and colour of a metal", "method": {"name": "r²SCAN", "program": "dft", "known_error": "In our tests on 21 metals, its reflectance near 633 nm missed the measured one by 4 percentage points in the median, but by 19 to 28 in copper, TiN and AuAl₂, and in an earlier test by 38 in VN."}, "notes": ["The spectrum is that of independent particles, without local fields or spin–orbit coupling. The free electrons' damping isn't calculated, but taken as 0.1 eV. The transitions between bands are smeared by 0.1 eV, and their lifetimes, which would smooth peaks and dips, are left out.", "A reflectance is a flat surface's at normal incidence, and the colour is that of its mirror reflection in daylight. They and ε are means over polarisations. The film is free-standing and has that mean ε, and the sunlight is AM1.5G. The sphere is far smaller than the wavelength, and a value for a range is a mean over photon energy.", "The lowest plasmon is taken as the first energy at which ε₁ rises through zero with an ε₂ under 2, or under 5 if that zero is sharp. The strongest peak of energy loss can lie far higher. Over 8 eV ε₁ often grazes zero, so the plasmon can be many eV wide, and another zero could have counted. Its energy hasn't been tested against measurement."], "values": {"unscreened_plasma_energy_of_free_electrons_eV": 4.01, "least_unscreened_plasma_energy_over_polarisations_eV": 2.88, "polarisation_of_plasmon_and_onset": "across c", "lowest_plasmon_eV": 13.76, "interband_onset_eV": null, "reflectance_percent": {"450 nm": 58, "550 nm": 66, "633 nm": 67, "650 nm": 67}, "permittivity_at_633_nm": {"ε1": -12, "ε2": 16}, "interband_ε2": {"0.5 eV": 85, "0.75 eV": 53, "1 eV": 50, "1.25 eV": 43, "1.5 eV": 31, "2 eV": 16, "3 eV": 6.8, "5 eV": 6.4}, "plasmonic_quality_−ε1/ε2_at_633_nm": 0.7, "colour_CIELAB": {"L*": 84, "a*": -1, "b*": 7, "C*": 7}, "sunlight_absorbed_by_an_opaque_piece_percent": 33, "daylight_through_a_10_nm_film_percent": 30, "width_of_hyperbolic_range_eV": 0.0, "absorption_of_a_small_sphere_in_water_um2_per_um3": {"400 to 700 nm": 25, "700 to 1350 nm": 3.9}, "mean_interband_ε2_from_800_to_2500_nm": 49}, "structure": {"cell": {"a": 4.169, "c": 10.526}, "sites": [["Ca", "2g", 0, 0.5, 0.2542], ["Pt", "1a", 0, 0, 0], ["Pt", "1b", 0.5, 0.5, 0], ["Pt", "2g", 0, 0.5, 0.627], ["Ga", "1c", 0.5, 0.5, 0.5], ["Ga", "2g", 0, 0.5, 0.8638], ["Si", "1d", 0, 0, 0.5]], "relaxed_in": "r²SCAN", "starting_structure": "a calculated one from the Alexandria database"}, "ground_state": {"method": "r²SCAN", "program": "dft", "energy_above_hull_meV_per_atom": 31, "magnetic_order": "none"}, "notes_on_the_results": {"notes": ["The free electrons' plasma energy is 4.01 eV (4.5 across c and 2.9 along c). The plasmon is given for light polarised across c, where the crystal conducts best. That polarisation's ε₁ first rises through zero at 4.53 eV, but with an ε₂ of 4.9 that is too damped to count as a plasmon. With such a loss a zero counts only if its width is under a fifth of its energy, and this one's width is 2.99 eV. The lowest zero that is sharp, or has little loss, is the plasmon at 13.76 eV.", "For light polarised across c, the ε₂ of the transitions between bands is already over 1 at 0.3 eV, the lowest energy that is looked at, so no onset is given. A clear window, in which it stays under 1 just above the plasmon, is looked for only where the plasmon lies under 5 eV.", "At 633 nm, by axis, ε is −7.9 + 16i across c and −19 + 17i along c. Depending on the polarisation, it reflects 62% across c and 76% along c, a contrast of 15 points by the unrounded values.", "The absorption of a small sphere of it in water has no strong, clear peak between 0.5 and 5 eV, but rises to 58 μm² per μm³ by 5 eV. The sphere's plasmon needs ε₁ near −3.5 and a small ε₂.", "From 5.34 eV to 7.76 eV, ε₁ is negative for one polarisation and positive for another, and that is the widest of several such stretches. But to count as hyperbolic it has to be larger in size than ε₂ in both, and no such range is 0.05 eV wide. Within that stretch it comes nearest at 5.95 eV, where ε is 0.67 + 5.1i across c and −0.82 + 6.2i along c."]}, "run_times": {"this_property": ["r²SCAN single point with independent-particle optics (10 atoms, 324 k-points, 162-point k-mesh for the optics, 155 bands, k·p interpolation between the k-points): 2.2 min on 4 vCPUs (AMD EPYC)."]}}